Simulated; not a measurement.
{"formula": "Cs2SrCdSb2", "space_group": "Pmc2_1", "property": "Mössbauer parameters", "of": {"nucleus": "121Sb"}, "method": {"name": "r²SCAN+rVV10", "program": "dft", "known_error": "In our tests its isomer shifts missed 16 measured ones by 0.5 mm/s on average, and its quadrupole couplings missed 83 measured ones of various elements, three of them Sb's, by 10% in the median."}, "notes": ["The parameters are for atoms at rest. Velocities are for the γ ray of 37.13 keV. The coupling is eQVzz, for the ground level's tabulated quadrupole moment Q of −543 mb (Stone, IAEA, INDC(NDS)-0833, 2021). A site's number counts its element's sites in the structure's order.", "The isomer shift is against InSb, from the density at the nucleus by a straight line that is fitted to the measured shifts of 16 sites. In our tests that line put InSb itself at +0.47 mm/s, and not at zero. How well it ranks similar crystals hasn't been tested.", "Spin–orbit coupling is left out, which can move the gradients at and beside Sb. In our tests it moved some heavy elements' by next to nothing, and Bi's in Bi₂Se₃ by over half.", "Where the asymmetry is near 1, the signs and Vzz's axis say little.", "The remaining notes are on the crystal's structure and ground state.", "Without spin–orbit coupling, a narrow gap in r²SCAN+rVV10 of a compound of Sb, Te, Hg or Tl can be too wide as well as too narrow.", "With spin–orbit coupling a gap in r²SCAN+rVV10 is usually too narrow, so it needn't be nearer the real one than the gap without."], "values": {"sites": {"Sb1": {"isomer_shift_mm_per_s": 0.68, "quadrupole_coupling_mm_per_s": 8.31, "Vzz_1e21_V_per_m2": -19.0, "asymmetry": 0.88, "Vzz_axis": "at 89° to its shortest bond (to Cd)"}, "Sb2": {"isomer_shift_mm_per_s": 0.86, "quadrupole_coupling_mm_per_s": -8.53, "Vzz_1e21_V_per_m2": 19.5, "asymmetry": 0.84, "Vzz_axis": "at 32° to its shortest bond (to Cd)"}}, "mean_isomer_shift_mm_per_s": 0.77}, "structure": {"cell": {"a": 5.084, "b": 10.579, "c": 8.264}, "sites": [["Cs", "2a", 0, 0.1597, 0], ["Cs", "2b", 0.5, 0.075, 0.3123], ["Sr", "2a", 0, 0.4639, 0.3233], ["Cd", "2b", 0.5, 0.3366, 0.6733], ["Sb", "2a", 0, 0.2138, 0.5735], ["Sb", "2b", 0.5, 0.3997, 0.0405]], "relaxed_in": "r²SCAN+rVV10", "starting_structure": "a calculated one, made by putting other elements into a structure from the Materials Project or the Crystallography Open Database and relaxing it with the learned potential PET-OMat"}, "ground_state": {"method": "r²SCAN+rVV10", "program": "dft", "energy_above_hull_meV_per_atom": 1, "magnetic_order": "none"}, "notes_on_the_results": {"notes": ["By Löwdin's projections, Sb1's valence shell holds 1.61 s and 4.07 p electrons, of which the p orbital along the axis of Vzz holds 1.43 electrons, and the two across it 1.32 each on average; Sb2's valence shell holds 1.56 s and 4.08 p electrons, of which the p orbital along the axis of Vzz holds 1.30 electrons, and the two across it 1.39 each on average. These counts move charge from anions to cations, so they compare only between sites with like neighbours, and to about 0.03 electron. In our tests an imbalance of under 0.2 electron followed the gradient poorly. In a few test crystals an s electron was worth about −19 mm/s of shift, and a p electron +1."]}, "run_times": {"this_property": ["r²SCAN+rVV10 single point with electric field gradients (12 atoms, 96 k-points): 45 s on 4 vCPUs (Intel Xeon).", "r²SCAN+rVV10 single point (12 atoms, 96 k-points): 58 s on 4 vCPUs (Intel Xeon).", "Together these used 6.9 vCPU-minutes."]}}